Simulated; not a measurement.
{"formula": "In4Se3", "space_group": "Pnnm", "property": "point defect", "of": {"defect": "Se vacancy", "site": ["Se", "4g", 0.3432, 0.4241, 0]}, "method": {"name": "DD-RSH-CAM supercell at one k-point, with the atoms held where r²SCAN+rVV10 left them after a search in PBEsol, and corrected for its size", "program": "VASP 6.6.1, with our DFT code for the band gap and the permittivities, our DFT code for the step to the valence-band top, and pydefect 0.10.1 for the correction", "known_error": "Seven anion vacancies' levels were 0.2 eV from measured ones on average. Any check of this hybrid's levels against measurement, here or in the notes, used r²SCAN's step from the supercell's highest filled level to the valence-band top. None was repeated with the hybrid's own step, which is used here. That step is calculated in our DFT code, and is taken to be the same in VASP."}, "notes": ["Those differ slightly, which adds to the error of any difference between the runs, and can by itself fail a check."], "caution": "Some of these results are doubtful; see the notes after them.", "values": {"host_band_gap_eV": 0.59, "stable_charges": [2, 0], "further_charges_may_be_stable": true, "transition_levels": [{"charges": "+2/0", "above_valence_band_eV": null, "below_conduction_band_eV": null}]}, "structure": {"cell": {"a": 12.369, "b": 15.302, "c": 4.099}, "sites": [["In", "4g", 0.0251, 0.1865, 0], ["In", "4g", 0.1048, 0.4253, 0], ["In", "4g", 0.1434, 0.0327, 0], ["In", "4g", 0.1607, 0.7099, 0], ["Se", "4g", 0.3432, 0.4241, 0], ["Se", "4g", 0.3484, 0.0957, 0], ["Se", "4g", 0.3609, 0.7704, 0]], "relaxed_in": "r²SCAN+rVV10", "starting_structure": "a calculated one from the Materials Project"}, "ground_state": {"method": "r²SCAN+rVV10", "program": "our DFT code", "energy_above_hull_meV_per_atom": 9, "magnetic_order": "none"}, "notes_on_the_results": {"notes": ["Charges from +2 to −2 were calculated, in a supercell of 84 atoms whose images lie 12.3 Å apart. There, at one mean-value k-point, away from Γ, VASP relaxed 17 defect structures with PBEsol, and then, with r²SCAN+rVV10, the best at each charge that the defect held. A relaxation stops, often at its first step in the second functional, once it is predicted to gain under 4 meV more in the first or 8 meV in the second, and that gain is counted. One that runs out of steps may have up to 50 meV left. The size correction (after Kumagai and Oba) uses a static permittivity of 22 to 31 by axis, from our DFT code's perturbation theory with r²SCAN. That functional gives this crystal a direct gap of only 0.44 eV, so the permittivity is a rough one, from a coarse k-mesh that avoids the points of high symmetry. Of three sites it is on the one that is lowest at a charge of 0, by 0.06 and 0.15 eV in PBEsol. Its other charges were started only there, and on another site its levels may differ.", "VASP then ran DD-RSH-CAM on four of the defect's structures and on the perfect cell, with the atoms held. Those are the states that were stable in r²SCAN or might become so, and the hybrid hasn't tested any other charge. The valence-band top is the perfect cell's highest level, moved by DD-RSH-CAM's own step from its k-point to the true top, and the gap of 0.6 eV is DD-RSH-CAM's by our DFT code. The step from the perfect cell's highest filled level to the valence-band top is 0.31 eV, by two DD-RSH-CAM runs in our DFT code on r²SCAN+rVV10's structures: the perfect supercell at its one k-point, and the crystal's own cell on a k-mesh. Having only one k-point shifts that level, usually downwards through the exact exchange, and counting the step from it cancels that error. DD-RSH-CAM's share of exact exchange falls from 100% at short range to 8% at long range, which is the inverse of the crystal's electronic permittivity, and is half way between at 0.4 Å.", "As the Fermi level rises through the gap, the defect's charge seems to go from +2 to 0. A charge between +2 and 0 may be stable too. It isn't known whether the defect can turn negative.", "At a charge of 0, its 3 nearest In (at first 2.64 to 2.95 Å away) move by up to 0.5 Å outwards and 0.5 Å inwards. At a charge of +2, its 3 nearest In (at first 2.64 to 2.95 Å away) move about 0.5 Å outwards.", "That near the valence-band top, and at so high a charge, (+2/0) may not lie in the gap at all, given the error of the correction for the cell's size.", "The study in r²SCAN has these doubts, which the hybrid hasn't tested. A separate search, for the crystal's doping limits, found this defect lower, with a formation energy at the valence-band top of 0.65 eV at a charge of +2, though perhaps on another site. So a stable charge or a level may be missing or wrong here.", "At some charges this defect may have a lower structure than the one that is described here, on this site or another. So the values that this is likeliest to change aren't given, and the others are for the structures that were found.", "The remaining notes are on the crystal's structure and ground state.", "In r²SCAN+rVV10, a gap as narrow as this crystal's is often half the real one, or less."]}, "run_times": {"this_property": ["Our DFT code, r²SCAN DFPT permittivity and Born charges with their ground state (28 atoms, 60 k-points, further k-points of its own for the field's response): 8.3 min on 16 vCPUs (Intel Xeon).", "Our DFT code, RPA@r²SCAN dielectric matrix at one q-point with its ground state (28 atoms, 2 k-points, 3,236 empty bands, 100 eV screening cutoff): 5.5 min on 16 vCPUs (AMD EPYC).", "Our DFT code, DD-RSH-CAM single point (28 atoms, 12 k-points): 4.2 min on 32 vCPUs (AMD EPYC).", "Our DFT code, DD-RSH-CAM's screened stand-in single point with band energies (28 atoms, 12 k-points, bands at 3 k-points): 8.7 min on 32 vCPUs (Intel Xeon).", "Our DFT code, r²SCAN single point (28 atoms, 12 k-points): 23 s on 4 vCPUs (AMD EPYC).", "Our DFT code, r²SCAN single point (28 atoms, 60 k-points): 19 s on 16 vCPUs (AMD EPYC).", "Our DFT code, r²SCAN single point with band energies, 4 runs (28 atoms, 32 k-points): from 16 s (bands at 7 k-points) to 42 s (bands at 70 k-points) on 16 vCPUs (AMD EPYC), summing to 95 s.", "Our DFT code, r²SCAN single point with band energies (28 atoms, 24 k-points, bands at 4 k-points): 49 s on 4 vCPUs (Intel Xeon Platinum 8488C).", "Our DFT code, HSE06 single point with band energies (28 atoms, 12 k-points, bands at 3 k-points): 3.5 min on 32 vCPUs (Intel Xeon).", "Our DFT code, r²SCAN DFPT permittivity and Born charges with their ground state (28 atoms, 12 k-points): 12 min on 16 vCPUs (AMD EPYC).", "Our DFT code, r²SCAN DFPT Γ-point phonons with their ground state (28 atoms, 12 k-points): 4.1 min on one H100 GPU.", "pydefect, finite-size charge corrections, 18 runs: 2 to 3 s each on 4 vCPUs, summing to 40 s.", "Our DFT code, DD-RSH-CAM single point of the perfect supercell for the step to the valence-band top (84 atoms, 1 k-point): 66 s on 16 vCPUs (Intel Xeon).", "Our DFT code, DD-RSH-CAM single point with band edges for the step to the valence-band top (28 atoms, 24 k-points): 70 s on 16 vCPUs (Intel Xeon).", "Its runs, timed or not, include those on the perfect crystal, and the semilocal search for the defect's structures."]}}